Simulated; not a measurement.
{"formula": "Cr2IrB2", "space_group": "Cmcm", "property": "Mössbauer parameters", "of": {"nucleus": "193Ir"}, "method": {"name": "r²SCAN", "program": "dft", "known_error": "These runs use the DFT code's usual PAW data, as the ground state did."}, "notes": ["The hyperfine field rests on the calculated magnetic order, leaves out its orbital and dipolar parts, which can be as large, and isn't given as a value. It has hardly been tested at this nucleus, and may be several times off.", "Spin–orbit coupling is left out, which can move the gradients at and beside Ir. In our tests it moved some heavy elements' by next to nothing, and Bi's in Bi₂Se₃ by over half.", "The gradients are those of the magnetic state, whose order, uneven filling of the orbitals or slight distortion can give a site a gradient or an asymmetry that the structure's symmetry forbids.", "The remaining notes are on the crystal's structure and ground state.", "r²SCAN puts the magnetic metals Cr, Fe and Co too low in energy beside many of their compounds, so one that has been made can seem unstable, most of all where that element is among its competing phases.", "A non-collinear magnetic order, of which none was calculated, may be lower.", "r²SCAN can give a metal moments that are too large, or that the real one lacks, and can choose the wrong order."], "structure": {"cell": {"a": 2.948, "b": 10.011, "c": 13.476}, "sites": [["Cr", "4c", 0, 0.0072, 0.25], ["Cr", "4c", 0, 0.7376, 0.25], ["Cr", "8f", 0, 0.17, 0.5578], ["Ir", "8f", 0, 0.4406, 0.5922], ["B", "8f", 0, 0.2023, 0.1326], ["B", "8f", 0, 0.367, 0.1804]], "relaxed_in": "r²SCAN", "starting_structure": "a calculated one from the Materials Project"}, "values": {"sites": {"Ir": {"isomer_shift_mm_per_s": 0.39, "quadrupole_splitting_mm_per_s": 2.69, "Vzz_1e21_V_per_m2": 17.4, "asymmetry": 0.12, "Vzz_axis": "along a", "contact_hyperfine_field_T": null}}}, "ground_state": {"method": "r²SCAN", "program": "dft", "energy_above_hull_meV_per_atom": 2, "magnetic_order": "antiferromagnetic"}, "notes_on_the_results": {"notes": ["The parameters are for atoms at rest. Velocities are for the γ ray of 73 keV. The splitting has the sign of eQVzz, for the ground level's tabulated quadrupole moment Q of +751 mb (Stone, IAEA, INDC(NDS)-0833, 2021).", "At Ir the calculation gives a contact hyperfine field of size 55.4 T.", "By Löwdin's projections in the DFT code, Ir's d orbitals hold 7.82 electrons, and dxy + dx²−y² − (dxz + dyz)/2 − dz² is +0.01, with z along the axis of Vzz. These counts move charge from anions to cations, so they compare only between sites with like neighbours, and to about 0.03 electron. A positive imbalance makes Vzz more positive, but uneven p orbitals, which aren't counted, often outweigh it.", "The isomer shift is against Ir metal, from the density at the nucleus by a straight line that is fitted to the measured shifts of 7 sites. So few sites make the known error itself unsure, and five of them are complex ions, which we calculated in salts of our own choice."]}, "run_times": {"this_property": ["r²SCAN single point with electric field gradients (40 atoms, 252 k-points, spin-polarised): 2.4 min on 16 vCPUs (Intel Xeon).", "r²SCAN single point with electric field gradients on a coarser k-mesh as a check (40 atoms, 132 k-points, spin-polarised): 56 s on 16 vCPUs (Intel Xeon).", "r²SCAN single point (40 atoms, 216 k-points, spin-polarised): 3.2 min on 16 vCPUs (AMD EPYC).", "Together these used 1.7 vCPU-hours."]}}